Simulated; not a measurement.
{"formula": "SrGaAl", "space_group": "P4/nmm", "property": "optical response and colour of a metal", "method": {"name": "r²SCAN", "program": "dft", "known_error": "In our tests on 21 metals, its reflectance near 633 nm missed the measured one by 4 percentage points in the median, but by 19 to 28 in copper, TiN and AuAl₂, and in an earlier test by 38 in VN."}, "notes": ["The spectrum is that of independent particles, without local fields or spin–orbit coupling. The free electrons' damping isn't calculated, but taken as 0.1 eV. The transitions between bands are smeared by 0.1 eV, and their lifetimes, which would smooth peaks and dips, are left out.", "A reflectance is a flat surface's at normal incidence, and the colour is that of its mirror reflection in daylight. They and ε are means over polarisations. The film is free-standing and has that mean ε, and the sunlight is AM1.5G. The sphere is far smaller than the wavelength, and a value for a range is a mean over photon energy.", "The lowest plasmon is taken as the first energy at which ε₁ rises through zero with an ε₂ under 2, or under 5 if that zero is sharp. The strongest peak of energy loss can lie far higher. Over 8 eV ε₁ often grazes zero, so the plasmon can be many eV wide, and another zero could have counted. Its energy hasn't been tested against measurement."], "values": {"unscreened_plasma_energy_of_free_electrons_eV": 2.77, "least_unscreened_plasma_energy_over_polarisations_eV": 1.05, "polarisation_of_plasmon_and_onset": "across c", "lowest_plasmon_eV": 12.04, "interband_onset_eV": null, "reflectance_percent": {"450 nm": 58, "550 nm": 62, "633 nm": 57, "650 nm": 56}, "permittivity_at_633_nm": {"ε1": 13, "ε2": 31}, "interband_ε2": {"0.5 eV": 14, "0.75 eV": 11, "1 eV": 7.7, "1.25 eV": 15, "1.5 eV": 25, "2 eV": 32, "3 eV": 15, "5 eV": 4.6}, "colour_CIELAB": {"L*": 82, "a*": -5, "b*": 1, "C*": 5}, "sunlight_absorbed_by_an_opaque_piece_percent": 45, "daylight_through_a_10_nm_film_percent": 13, "width_of_hyperbolic_range_eV": 0.34, "absorption_of_a_small_sphere_in_water_um2_per_um3": {"400 to 700 nm": 12, "700 to 1350 nm": 3.8}, "mean_interband_ε2_from_800_to_2500_nm": 13}, "structure": {"origin_choice": 2, "cell": {"a": 4.385, "c": 7.754}, "sites": [["Sr", "2c", 0.25, 0.25, 0.3267], ["Ga", "2c", 0.25, 0.25, 0.7939], ["Al", "2a", 0.75, 0.25, 0]], "relaxed_in": "r²SCAN", "starting_structure": "a calculated one from the Alexandria database"}, "ground_state": {"method": "r²SCAN", "program": "dft", "energy_above_hull_meV_per_atom": 0, "magnetic_order": "none"}, "notes_on_the_results": {"notes": ["The free electrons' plasma energy is 2.77 eV (3.3 across c and 1.0 along c). The plasmon is given for light polarised across c, where the crystal conducts best. That polarisation's ε₁ first rises through zero at 0.94 eV, but with an ε₂ of 13 that is too damped to count as a plasmon. The lowest zero that is sharp, or has little loss, is the plasmon at 12.04 eV.", "Up to 8 eV, the mean ε₂ of the transitions between bands has a local peak of 34 at 2.2 eV. For light polarised across c, the ε₂ of the transitions between bands is already over 1 at 0.3 eV, the lowest energy that is looked at, so no onset is given. A clear window, in which it stays under 1 just above the plasmon, is looked for only where the plasmon lies under 5 eV.", "The absorption of a small sphere of it in water has no strong, clear peak between 0.5 and 5 eV, but rises to 105 μm² per μm³ by 5 eV. The sphere's plasmon needs ε₁ near −3.5 and a small ε₂.", "From 0.3 eV, the lowest energy that is looked at, to 0.64 eV the crystal is hyperbolic: ε₁ is negative for one polarisation and positive for another, and in both larger in size than ε₂. The loss matters least at 0.44 eV, where ε is −71 + 38i across c and 17 + 4.7i along c. Its upper end is set by the negative ε₁, and just beyond it ε is −19 + 19i across c."]}, "run_times": {"this_property": ["r²SCAN single point with independent-particle optics (6 atoms, 384 k-points, 192-point k-mesh for the optics, 79 bands, k·p interpolation between the k-points): 39 s on 4 vCPUs (AMD EPYC)."]}}